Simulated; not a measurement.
{"formula": "Sr(N3)2", "space_group": "Fddd", "property": "Seebeck coefficient against doping and temperature", "of": {"carriers": "holes"}, "method": {"name": "Boltzmann equation at a constant relaxation time, on r²SCAN's bands with spin–orbit coupling", "program": "The DFT code and BoltzTraP2 26.3.1"}, "notes": ["BoltzTraP2 interpolated the bands from 169 k-points that symmetry leaves distinct, and misses further points near the edges by about 1 meV.", "Each mass is that of one parabolic band with as many holes and the same conductivity or Seebeck coefficient.", "The values without an axis are for grains of all orientations side by side.", "While one sign of carrier conducts, the coefficient depends on how the relaxation time changes with energy, and not on its length. The second set of values has scattering in proportion to the density of states, which in doped crystals missed measurements by more, nearly always falling short, and sometimes had the wrong sign.", "Doping only moves the Fermi level in the static crystal's bands, which is crude at 10²¹ per cm³. Phonon drag and polarons are left out, and whether the crystal can be so doped or so heated isn't calculated.", "The remaining notes are on the crystal's structure and ground state.", "r²SCAN makes azides too stable beside N₂. So an azide can seem stable though the real one would release energy by giving off N₂.", "The gap in r²SCAN is typically 20 to 30% too narrow, by our tests."], "caution": "Some of these results are doubtful; see the notes after them.", "structure": {"origin_choice": 2, "cell": {"a": 6.108, "b": 11.575, "c": 11.811}, "sites": [["Sr", "8a", 0.125, 0.125, 0.125], ["N", "16g", 0.125, 0.125, 0.5002], ["N", "32h", 0.0201, 0.3089, 0.9985]], "relaxed_in": "r²SCAN", "starting_structure": "a measured one from the Crystallography Open Database"}, "values": {"net_doping_per_cm3": [1e+18, 1e+19, 1e+20, 1e+21], "seebeck_coefficient_microvolt_per_K": {"300 K": [788, 590, 391, 192], "600 K": [842, 643, 445, 247], "900 K": [876, 678, 480, 282]}, "seebeck_coefficient_with_scattering_by_density_of_states_microvolt_per_K": {"300 K": [796, 597, 399, 206], "600 K": [845, 646, 448, 248], "900 K": [871, 673, 474, 275]}, "seebeck_coefficient_by_axis_microvolt_per_K": {"a": {"300 K": [791, 593, 394, 195], "600 K": [849, 651, 453, 255], "900 K": [892, 694, 495, 298]}, "b": {"300 K": [786, 588, 389, 190], "600 K": [836, 638, 440, 241], "900 K": [865, 666, 468, 269]}, "c": {"300 K": [799, 601, 402, 202], "600 K": [854, 656, 458, 260], "900 K": [898, 700, 502, 304]}}, "conductivity_over_relaxation_time_1e18_per_ohm_m_s": {"300 K": [0.0052, 0.052, 0.51, 4.9], "600 K": [0.0042, 0.042, 0.42, 4.0], "900 K": [0.0037, 0.037, 0.37, 3.6]}, "conductivity_over_relaxation_time_by_axis_1e18_per_ohm_m_s": {"a": {"300 K": [0.0046, 0.046, 0.45, 4.3], "600 K": [0.0038, 0.038, 0.38, 3.7], "900 K": [0.0035, 0.035, 0.35, 3.5]}, "b": {"300 K": [0.0099, 0.099, 0.99, 9.3], "600 K": [0.0078, 0.078, 0.78, 7.5], "900 K": [0.0066, 0.066, 0.66, 6.4]}, "c": {"300 K": [0.001, 0.01, 0.1, 1.0], "600 K": [0.0009, 0.009, 0.09, 0.89], "900 K": [0.00086, 0.0086, 0.086, 0.85]}}, "fermi_level_below_the_valence_band_top_eV": {"300 K": [-0.19, -0.13, -0.07, 0.0], "600 K": [-0.42, -0.3, -0.18, -0.05], "900 K": [-0.66, -0.48, -0.3, -0.11]}, "conductivity_mass_in_electron_masses": {"300 K": [5.5, 5.5, 5.5, 5.8], "600 K": [6.8, 6.8, 6.8, 7.0], "900 K": [7.7, 7.7, 7.7, 7.9]}, "seebeck_mass_in_electron_masses": {"300 K": [9.8, 9.8, 9.7, 9.0], "600 K": [7.4, 7.4, 7.4, 7.1], "900 K": [6.5, 6.5, 6.4, 6.3]}, "highest_power_factor_over_relaxation_time_1e10_W_per_m_K2_s": {"300 K": 18, "600 K": 24, "900 K": 28}, "doping_at_that_power_factor_per_cm3": {"300 K": 1e+21, "600 K": 1e+21, "900 K": 1e+21}, "seebeck_coefficient_at_that_power_factor_microvolt_per_K": {"300 K": 192, "600 K": 247, "900 K": 282}, "gap_of_these_bands_eV": 4.12}, "ground_state": {"method": "r²SCAN", "program": "dft", "energy_above_hull_meV_per_atom": 60, "magnetic_order": "none"}, "notes_on_the_results": {"notes": ["The holes are so heavy that they may hop rather than move in bands, which the calculation assumes.", "The bands have a gap of 4.12 eV, against a gap of 4.12 eV without spin–orbit coupling.", "Within 0.3 eV of their top, the valence bands have maxima at the zone-boundary point k = (0.5, 0.5, 0.5) (2 valleys), at the zone-boundary point k = (0, 0, 1) (one valley, 0.08 eV lower) and at a point near k = (0, 0, 0.39) (one valley, 0.15 eV lower). Here k is in the reciprocal axes of the conventional cell. Valleys with a barrier of under 15 meV between them count as one.", "The highest power factor is sought among the dopings of 10¹⁷ to 10²¹ per cm³ that give the coefficient the carriers' own sign, and leave the Fermi level within 0.5 eV of the gap. At 300, 600 and 900 K it is still rising at one of those limits."], "on_the_method": {"known_error": "In our only tests with gaps over 1 eV in r²SCAN, on three oxides and TiCoSb, whose gaps reach 2.2 eV, it fell short of all 14 measured coefficients, typically by a third."}}, "run_times": {"this_property": ["r²SCAN+SOC single point with band energies, 3 runs (14 atoms, 45 k-points): from 6 s (bands at 5 k-points) to 34 s (bands at 158 k-points) on 16 vCPUs (AMD EPYC), summing to 51 s.", "BoltzTraP2, band interpolation and Boltzmann transport (14 atoms, 14 bands, 169 irreducible k-points): 7 s on 4 vCPUs (Intel Xeon).", "BoltzTraP2, band interpolation and search for valleys (14 atoms, 14 bands, 169 irreducible k-points): 3 s on 4 vCPUs (Intel Xeon).", "Together these used 14 vCPU-minutes."]}}